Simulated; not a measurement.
{"formula": "Mn4SnS8", "space_group": "R-3m", "property": "Bader charges", "method": {"name": "r²SCAN, with Bader's analysis of the density", "program": "our DFT code", "known_error": "In our tests on over 100 crystals, our DFT code's and VASP's mean charges of an element differed by 0.01 e in the median, and by about 0.3 e at most, in perchlorates, where our DFT code's match a calculation with all the electrons."}, "notes": ["Sites are numbered by element in the order of the structure's list, and are given only where an element's atoms differ by 0.05 e or more.", "A Bader charge is not an oxidation state: in a salt it's usually smaller, and in an alloy it also counts how the atoms share the space.", "Our own script averages the atoms' charges, and gives any maximum of the density on a bond between two like atoms of a non-metal or metalloid to those atoms.", "Electrons between the atoms, as in an electride, count as an atom's unless the density has a maximum there.", "The values leave out spin–orbit coupling.", "The remaining notes are on the crystal's structure and ground state.", "Without a U, r²SCAN can turn an insulating sulfide or selenide with moments into a metal, as r²SCAN did GaV₄S₈ in our tests, though most such metals had no gap in HSE06 either.", "r²SCAN can give a metal moments that are too large, or that the real one lacks, and can choose the wrong order."], "structure": {"cell": {"a": 6.968, "c": 19.128}, "sites": [["Mn", "3a", 0, 0, 0], ["Mn", "9e", 0.5, 0, 0], ["Sn", "3b", 0, 0, 0.5], ["S", "6c", 0, 0, 0.2668], ["S", "18h", 0.1637, 0.8363, 0.596]], "relaxed_in": "r²SCAN", "starting_structure": "a calculated one from the Alexandria database"}, "values": {"mean_charges_e": {"Mn": 1.34, "Sn": 1.35, "S": -0.84}, "charges_of_unlike_sites_e": {"Mn1": 1.3, "Mn2": 1.35, "S1": -0.74, "S2": -0.87}, "mean_basin_volumes_Å3": {"Mn": 9.6, "Sn": 19.1, "S": 26.2}}, "ground_state": {"method": "r²SCAN", "program": "our DFT code", "energy_above_hull_meV_per_atom": 66, "magnetic_order": "ferromagnetic"}, "run_times": {"this_property": ["Our DFT code, r²SCAN single point with Bader charges (13 atoms, 7×7×7 k-mesh, spin-polarised): 27 s on 16 vCPUs (AMD EPYC)."]}}